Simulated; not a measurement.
{"formula": "SrAlTaO5", "space_group": "C2/c", "property": "lattice thermal conductivity", "of": {"temperature_K": 600}, "method": {"name": "the phonons' Boltzmann equation with three-phonon, four-phonon and isotope scattering, and wave-like tunnelling between branches, on forces from r²SCAN", "program": "The DFT code, phono3py 4.13 and FourPhonon 1.3, with our own scripts for the force constants", "known_error": "In our test of r²SCAN near 300 K on 7 crystals with such strongly damped phonons, it was typically a factor of 1.4 from the measured value, and mostly too low."}, "notes": ["The crystal is taken as perfectly ordered, and any mixing of its elements on one kind of site, as in a solid solution, would usually lower the conductivity, and greatly if their masses differ widely.", "The conductivity is a mean over directions, for the perfect lattice as it is at 0 K, whether or not that survives to this temperature.", "The force constants were fitted to the forces in 86 randomly displaced supercells, with Born charges found by perturbation theory with r²SCAN.", "The strongest bonds set the cubic forces' share, which says little of a loosely held atom.", "The carriers' medians are weighted by the heat that each mode carries, and that of the free path needn't be the product of the other two. These medians follow whichever modes still carry the heat, so more scattering can raise them.", "Branches are counted from the lowest at each wavevector.", "The phonons' mesh has 490 wavevectors, and a listed mode's share of the heat is that of all its equivalent wavevectors together. The modes nearest Γ also stand for the longer waves that the mesh misses, so their shares, and those of the lowest frequencies, depend on the mesh. The four-phonon rates are sampled at random, so the lifetime and share of a mode that is scattered mostly that way can be far off.", "Tunnelling between branches is in the conductivity, and is left out of the shares of the heat and of the medians.", "Wavevectors q are in the reciprocal axes of the conventional cell.", "The values leave out spin–orbit coupling.", "The remaining notes are on the crystal's structure and ground state.", "In a wide-gap oxide of Ti, V, Nb, Ta, Mo or W, the gap in r²SCAN is typically 0 to 15% below the measured edge of absorption, by our tests."], "caution": "Some of these results are doubtful; see the notes after them.", "structure": {"cell": {"a": 6.876, "b": 9.124, "c": 7.438, "beta": 114.41}, "sites": [["Sr", "4e", 0, 0.3315, 0.25], ["Al", "4e", 0, 0.6861, 0.25], ["Ta", "4a", 0, 0, 0], ["O", "4e", 0, 0.0642, 0.25], ["O", "8f", 0.0937, 0.2027, 0.6068], ["O", "8f", 0.1979, 0.4357, 0.9059]], "relaxed_in": "r²SCAN", "starting_structure": "a calculated one from the Alexandria database"}, "values": {"conductivity_W_per_m_K": 2.4, "conductivity_by_axis_W_per_m_K": {"a": 2.6, "b": 1.8, "c": 2.6}, "principal_conductivities_W_per_m_K": [1.8, 2.4, 3.1], "isotopically_pure_conductivity_W_per_m_K": 2.4, "conductivity_in_100_nm_grains_W_per_m_K": 2.1, "conductivity_by_axis_within_one_100_nm_grain_W_per_m_K": {"a": 2.2, "b": 1.6, "c": 2.4}, "frequency_below_which_heat_is_carried_in_100_nm_grains_cm-1": {"50%": 91, "90%": 481}, "percent_of_heat_by_the_lowest_three_branches_in_100_nm_grains": 44, "lattice_thermal_diffusivity_mm2_per_s": 0.85, "isochoric_heat_capacity_MJ_per_m3_K": 2.85, "heat_carriers": {"median_free_path_nm": 5.4, "median_speed_km_per_s": 2.9, "median_lifetime_ps": 2.0, "percent_of_heat_capacity_that_carries_half_the_heat": 1.1}, "frequency_below_which_heat_is_carried_cm-1": {"50%": 75, "90%": 432}, "percent_of_heat_by_frequency_cm-1": {"0 to 100": 63, "100 to 200": 15, "200 to 300": 5, "300 to 400": 5, "400 to 500": 4, "500 to 600": 3, "over 600": 5}, "percent_of_heat_by_branch": {"1": 16, "2": 24, "3": 12, "4": 7, "5": 7, "6": 3, "7 to 48": 31}, "modes_that_carry_the_most_heat": [{"branch": 2, "at": "q = (0, 0, 1/7)", "equivalent_wavevectors": 2, "frequency_cm-1": 29, "speed_km_per_s": 5.2, "lifetime_ps": 19, "percent_of_heat": 4.0}, {"branch": 2, "at": "q = (1/7, 0, −1/7)", "equivalent_wavevectors": 2, "frequency_cm-1": 32, "speed_km_per_s": 5.8, "lifetime_ps": 14, "percent_of_heat": 3.7}, {"branch": 2, "at": "q = (0, 1/5, 0)", "equivalent_wavevectors": 2, "frequency_cm-1": 25, "speed_km_per_s": 3.1, "lifetime_ps": 32, "percent_of_heat": 2.5}, {"branch": 2, "at": "q = (1/7, 0, 0)", "equivalent_wavevectors": 2, "frequency_cm-1": 26, "speed_km_per_s": 3.3, "lifetime_ps": 25, "percent_of_heat": 2.2}, {"branch": 2, "at": "q = (0, 1/5, 1/7)", "equivalent_wavevectors": 4, "frequency_cm-1": 38, "speed_km_per_s": 3.8, "lifetime_ps": 10, "percent_of_heat": 2.0}, {"branch": 3, "at": "q = (0, 0, 1/7)", "equivalent_wavevectors": 2, "frequency_cm-1": 44, "speed_km_per_s": 5.7, "lifetime_ps": 7.7, "percent_of_heat": 1.9}, {"branch": 1, "at": "q = (0, 0, 1/7)", "equivalent_wavevectors": 2, "frequency_cm-1": 18, "speed_km_per_s": 3.2, "lifetime_ps": 23, "percent_of_heat": 1.8}, {"branch": 3, "at": "q = (1/7, 0, −1/7)", "equivalent_wavevectors": 2, "frequency_cm-1": 41, "speed_km_per_s": 5.5, "lifetime_ps": 7.5, "percent_of_heat": 1.8}], "heat_capacity_weighted_anharmonic_linewidth_percent_of_frequency": 4.9, "cubic_forces_at_classical_thermal_displacements_percent_of_harmonic": 21, "four_phonon_percent_of_heat_carrying_phonons_scattering": 18, "tunnelling_percent_of_conductivity": 25}, "ground_state": {"method": "r²SCAN", "program": "dft", "energy_above_hull_meV_per_atom": 9, "magnetic_order": "none"}, "notes_on_the_results": {"notes": ["The direction of the lowest principal value lies along b.", "The conductivity would be 21% higher without four-phonon scattering, and unchanged in the relaxation-time approximation.", "Our own correction for the longest sound waves, which phono3py's mesh samples poorly, gives 10% of the conductivity.", "The grains' walls are taken to scatter every phonon. The conductivity in grains includes 0.61 W/(m K) of tunnelling, which was calculated again with the walls' scattering added to the modes' widths. The values by axis within one grain include tunnelling.", "Tunnelling isn't calculated again for the mean values without four-phonon scattering and with one isotope of each element, but is held at 0.61 W/(m K).", "By the fitted force constants, the lowest optical mode at Γ is 62 cm⁻¹, moving the atoms mostly along c, with 67% of its kinetic energy on Sr and 26% on Ta; and the lowest mode of the waves that double the cell, at q = (1/2, 1/2, 0), is 42 cm⁻¹, moving the atoms mostly along c, with 53% of its kinetic energy on Sr and 37% on Ta. A mode can be low because its atoms are heavy, so these shares needn't show which atom is held most loosely.", "At 600 K its phonons are strongly damped. Heat then also shifts their frequencies, which is left out, and can change the value by a third or more.", "A separate calculation of its harmonic spectrum, by frozen waves, found no imaginary mode at its own wavevectors."]}, "run_times": {"this_property": ["Drawing of randomly displaced supercells: 3 s on 4 vCPUs (Intel Xeon).", "r²SCAN single point, 74 runs: from 9 s (48 atoms, 4 k-points) to 2.2 min (80 atoms, 6 k-points) on 4 vCPUs, summing to 41 min.", "r²SCAN single point, 16 runs: from 5 s (64 atoms, 6 k-points) to 71 s (80 atoms, 9 k-points) on 16 vCPUs, summing to 4.2 min.", "r²SCAN DFPT permittivity and Born charges with their ground state (16 atoms, 45 k-points, further k-points of its own for the field's response): 63 s on 4 vCPUs (Intel Xeon 6975P-C).", "phono3py and FourPhonon, phonon Boltzmann transport with three-phonon scattering and randomly sampled four-phonon processes, after a fit of force constants to given forces (16 atoms, 490 three-phonon q-points): 7.2 min on 16 vCPUs (AMD EPYC).", "Together these used 5.9 vCPU-hours."]}}